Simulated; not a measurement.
{"formula": "VO(PO4)", "space_group": "Pnma", "property": "refractive index and optical absorption", "method": {"name": "r²SCAN by independent particles, moved to HSE06's gap, without excitons, local fields, phonons or spin–orbit coupling", "program": "dft", "known_error": "In our tests on 54 crystals with direct gaps over 1.2 eV, it missed the refractive index measured below the gap by 3% on average, while Abbe numbers were about a quarter too high, and absorption near the edge was often only half the measured."}, "notes": ["The onsets share the error of HSE06's gap. In our tests on 25 oxides of early transition metals to which it gave 2 to 4 eV, HSE06 missed the measured gap, mostly an edge of absorption, by 0.4 eV on average, and was usually too wide.", "Coordinates of k are in the reciprocal axes of the conventional cell.", "The remaining notes are on the crystal's structure and ground state.", "In our tests on thirteen oxides of pentavalent V, the gap in r²SCAN was from 13% narrower than the measured one to 30% wider, and more often wider."], "structure": {"cell": {"a": 7.654, "b": 6.151, "c": 7.08}, "sites": [["V", "4c", 0.1735, 0.25, 0.232], ["P", "4c", 0.3803, 0.25, 0.618], ["O", "4c", 0.0485, 0.25, 0.9978], ["O", "4c", 0.2177, 0.25, 0.4875], ["O", "4c", 0.3658, 0.25, 0.1545], ["O", "8d", 0.1258, 0.5503, 0.246]], "relaxed_in": "r²SCAN", "starting_structure": "a measured one from the Crystallography Open Database"}, "values": {"refractive_index_at_long_wavelengths": 2.03, "electronic_permittivity": 4.13, "refractive_index_at_589_nm": 2.13, "refractive_index_at_589_nm_by_polarisation": {"along a": 2.12, "along b": 2.13, "along c": 2.13}, "birefringence_at_long_wavelengths": 0.03, "birefringence_at_589_nm": 0.013, "abbe_number": 14, "onset_of_direct_absorption_at_1_per_μm_eV": 3.37, "onset_above_band_gap_eV": 0.08, "onset_of_direct_absorption_at_10_per_μm_eV": 3.66, "direct_absorption_at_589_nm_per_μm": 0, "efficiency_of_an_ideal_solar_cell_0.5_μm_thick_by_direct_absorption_percent": 1.8}, "ground_state": {"method": "r²SCAN", "program": "dft", "energy_above_hull_meV_per_atom": 0, "magnetic_order": "none"}, "notes_on_the_results": {"notes": ["Every transition is moved up by 1.26 eV, which makes the least direct gap 3.36 eV, as in HSE06. The band gap in HSE06 is 3.29 eV, and without phonons nothing is absorbed between the two.", "The transition across r²SCAN's least direct gap, at a point near k = (0.17, 0, 0), is forbidden or nearly so: its Kane energy 2|p|²/m is under 0.01 eV. The first transition at that point whose mean Kane energy is 1 eV or more lies 2.50 eV higher.", "Some polarisation reaches 1 per μm at 3.36 eV, and at 3.66 eV all of them do, a spread of 0.30 eV. By axis, it is first reached at 3.39 eV along a, 3.36 eV along b and 3.61 eV along c.", "Up to 10 eV, the mean ε₂, smoothed, has peaks of 4.5 at 4.1 eV, 3.8 at 5.3 eV, 4.7 at 6.3 eV and 3.2 at 8.8 eV."]}, "run_times": {"this_property": ["HSE06 single point with band energies (28 atoms, 36 k-points, bands at 9 k-points): 58 s on 16 vCPUs (AMD EPYC).", "r²SCAN single point with independent-particle optics, 2 runs (28 atoms, 54 k-points): 27 s (1 k-point for the optics, 59 empty bands) and 11 min (96 empty bands) on 4 vCPUs (AMD EPYC).", "Together these used 61 vCPU-minutes."]}}